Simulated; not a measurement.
{"formula": "ThRh2Ge2", "space_group": "I4/mmm", "property": "dilute substitutional solute", "of": {"solute": "Ga"}, "method": {"name": "r²SCAN supercell, relaxed in a fixed cell and corrected for its strain", "program": "dft", "known_error": "In pure non-magnetic metals, plain r²SCAN missed 22 measured heats of solution by 0.13 eV on average and up to 0.5, 32 changes of volume by 0.6 Å³ and up to 3.8, with transition metals' the worst, and 18 bindings with a vacancy by 0.07 eV and up to 0.2, and all three heats at saturation were 0.3 to 0.7 eV too high; no compound was checked."}, "notes": ["One atom of Ga took the place of one of Ge or Rh or Th in a supercell of 50 atoms that repeats every 9.3 Å, and the atoms were relaxed in the fixed cell. Each of three unlike sites was calculated.", "The values leave out spin–orbit coupling.", "The remaining notes are on the crystal's structure and ground state.", "A real form can lie above another if it is made at high pressure or temperature. DFT can also misrank two forms, as r²SCAN puts rutile above anatase, and hcp Co above bcc."], "caution": "Some of these results are doubtful; see the notes after them.", "values": {"replaces": "Ge", "heat_of_solution_from_its_element_eV": -0.73, "chemical_potential_of_the_replaced_atom_for_that_heat_from_its_element_eV": -0.73, "heat_of_solution_at_saturation_eV": 0.24, "change_of_volume_Å3_per_solute_atom": 0.6}, "structure": {"cell": {"a": 4.176, "c": 10.388}, "sites": [["Th", "2a", 0, 0, 0], ["Rh", "4d", 0, 0.5, 0.25], ["Ge", "4e", 0, 0, 0.3777]], "relaxed_in": "r²SCAN", "starting_structure": "a calculated one from the Materials Project"}, "ground_state": {"method": "r²SCAN", "program": "dft", "energy_above_hull_meV_per_atom": 23, "magnetic_order": "none"}, "notes_on_the_results": {"notes": ["Its heat of solution on Ge is −0.73 eV, counted from α-Ga (space group Cmce), so dissolving it gives off heat. That is for the growth of the host that favours the solute most, with a chemical potential, counted from the element at 0 K, of −0.73 eV for Ge, in equilibrium with solid ThRh₆Ge₄ (structure by analogy) and solid Th₃Rh₄Ge₄ (structure by analogy). The heat would be 0.51 eV on Rh and 1.73 eV on Th, in the growth that favours each. So those differences needn't be site preferences. The Ga prefers the site of Ge to that of Rh by 1.53 eV where the host is grown poorest in Ge, and the site of Ge to that of Rh by 0.94 eV where it is poorest in Rh or Th. At saturation the heat on Ge is 0.24 eV, with chemical potentials, counted from the elements at 0 K, of −0.97 eV for Ga and −0.73 eV for Ge, in equilibrium with solid Th₂Rh₄GaGe₃ from Alexandria. That heat depends on how stable solid Th₂Rh₄GaGe₃ really is, for which only a predicted structure was used. The higher the heat at saturation, the less dissolves.", "With the Ga on Ge, relaxing moves the nearest atoms: 4 Rh by 0.02 Å outwards; 1 Ge by 0.01 Å inwards. The Ga ends 0.02 Å off the site, and as nearest neighbours has 4 Rh at 2.48 Å and 1 Ge at 2.55 Å. By the cell's stress and the host's bulk modulus, each atom of Ga would swell the crystal by 0.6 Å³, or 4% of a mean atom's volume. This state has no moments, and no run started with one on the solute.", "On Rh the Ga would change the volume by +3.4 Å³, and has 4 Ge at 2.52 Å and 4 Rh at 2.95 to 2.98 Å. On Th it would change the volume by −0.4 Å³, ends 1.08 Å off the site, and has 4 Rh at 2.56 Å and 5 Ge at 2.92 to 3.02 Å.", "No site between the atoms was calculated. Each cell was relaxed again after the Ga had been pushed 0.3 Å off its place, so that no symmetry could hold it. That lowered the cell's energy by 0.23 eV for the lone Ga on Th, and the results above are for that form. A lower form may still have been missed. Zero-point motion and the entropy of vibrations are left out.", "The remaining notes are on the crystal's structure and ground state.", "The crystal lies 23 meV per atom above another structure of this formula, one built by analogy in space group P4/nmm."]}, "run_times": {"this_property": ["Choice of a supercell: 2 s on 16 vCPUs (Intel Xeon).", "r²SCAN single point, 11 runs: from 35 s (5 atoms, 1,750 k-points) to 8.5 min (50 atoms, 175 k-points) on 16 vCPUs (Intel Xeon), summing to 37 min.", "r²SCAN relaxation in a fixed cell, 10 runs (50 atoms, 18 k-points): from 38 s (4 steps) to 2.6 min (6 steps) on 16 vCPUs, summing to 15 min.", "Together these used 14 vCPU-hours.", "Its runs, timed or not, include those on the perfect crystal, but not any shared ones behind its elements' energies and its competing phases."]}}